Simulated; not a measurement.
{"material": "amorphous Zr₆₁Ti₃₉ oxide", "nominal_atomic_percent": {"O": 66.67, "Ti": 13.0, "Zr": 20.33}, "how_its_cells_were_made": "The learned potential PET-MAD-S 1.6 cooled 6 melts of about 100 atoms (starting temperature 3600 to 4300 K) at 78 to 94 K/ps, with its pressure corrected to DFT's, to 45% of their starting temperature, and then to 300 K in a few ps. VASP, in r²SCAN+rVV10 without spin, then relaxed each glass's atoms and volume at 0 K. Springs kept the hot anions from pairing. So fast a quench leaves more disorder than a real glass has, and the composition may really crystallise or unmix.", "cell": "Number 2 of 6. One cell's values scatter about the glass's.", "atoms_in_the_cell": {"O": 66, "Ti": 13, "Zr": 20}, "structure": {"method": "A learned potential's quench, last relaxed in r²SCAN+rVV10 by our DFT code.", "cubic_cell_side_angstrom": 10.446, "positions_angstrom": {"O": [[5.69, 4.34, 9.69], [8.88, 8.54, 3.8], [3.35, 3.35, 6.62], [9.95, 9.01, 0.44], [4.29, 6.75, 1.2], [7.4, 9.53, 1.45], [1.79, 8.15, 1.37], [9.75, 3.89, 0.28], [8.33, 9.95, 8.85], [1.11, 10.23, 3.11], [0.71, 10.06, 8.52], [0.99, 1.03, 6.01], [8.71, 2.94, 3.99], [2.46, 0.08, 0.13], [6.36, 0.56, 7.03], [3.26, 2.84, 4.0], [4.28, 4.06, 1.13], [1.18, 7.17, 3.68], [5.48, 4.04, 3.44], [9.02, 0.45, 5.05], [0.51, 2.69, 2.49], [0.42, 2.64, 8.61], [9.63, 6.54, 1.83], [9.05, 0.7, 2.46], [0.68, 4.79, 7.72], [2.58, 1.4, 8.1], [2.67, 5.93, 5.99], [5.02, 5.29, 7.02], [7.64, 1.95, 10.39], [3.03, 8.28, 6.01], [6.0, 9.35, 9.45], [4.12, 0.13, 3.62], [9.96, 1.23, 10.45], [6.71, 0.83, 4.33], [2.98, 5.22, 8.96], [3.95, 1.72, 1.71], [0.67, 8.88, 6.02], [6.75, 3.05, 7.71], [3.57, 8.19, 3.29], [6.66, 6.89, 2.2], [7.68, 6.97, 10.18], [4.9, 1.44, 9.36], [10.34, 6.27, 9.75], [8.29, 4.73, 8.95], [2.05, 5.31, 1.03], [7.99, 8.86, 6.48], [6.41, 8.79, 4.13], [8.91, 1.48, 7.32], [3.69, 9.24, 8.37], [8.15, 5.64, 4.21], [0.64, 3.44, 5.02], [8.79, 3.91, 6.42], [7.7, 4.46, 1.64], [1.93, 7.57, 8.44], [6.59, 2.08, 2.1], [5.57, 2.72, 5.54], [5.54, 8.2, 6.67], [1.94, 2.78, 0.18], [3.93, 0.33, 6.11], [10.16, 6.22, 5.76], [5.06, 6.82, 9.28], [4.57, 9.38, 0.97], [7.51, 6.22, 7.03], [9.76, 7.98, 8.04], [5.65, 6.23, 4.64], [3.01, 5.25, 3.38]], "Ti": [[6.69, 5.36, 3.08], [4.23, 10.18, 9.78], [4.17, 5.41, 10.31], [8.6, 10.27, 0.16], [1.3, 1.3, 9.73], [9.5, 4.44, 4.93], [6.65, 9.38, 7.71], [6.47, 4.85, 8.04], [8.73, 5.72, 0.51], [0.53, 8.17, 9.36], [1.35, 7.17, 5.46], [2.78, 6.75, 2.31], [7.79, 9.99, 3.41]], "Zr": [[7.32, 7.3, 5.24], [6.04, 7.88, 0.57], [1.13, 4.54, 9.76], [0.16, 1.35, 4.04], [8.77, 2.71, 8.92], [2.93, 9.92, 2.12], [1.43, 2.95, 6.82], [5.13, 1.92, 3.55], [5.54, 2.6, 0.49], [4.19, 4.63, 5.05], [4.62, 1.86, 7.25], [3.8, 6.97, 7.62], [4.57, 9.07, 4.86], [2.24, 9.97, 7.01], [8.83, 2.66, 1.75], [2.54, 3.46, 2.19], [10.38, 8.28, 2.4], [9.46, 5.99, 7.74], [9.61, 9.97, 6.97], [7.61, 2.02, 5.8]]}}, "density": {"method": "The volume that VASP's r²SCAN+rVV10 gave after the learned potential's quench.", "known_error": "It was 4% from the measured density (root mean square) in 45 oxide glasses and dense films.", "g_per_cm3": 5.1}, "thermal_conductivity": {"method": "Calculated by the harmonic theory of Allen and Feldman, in r²SCAN+rVV10 without spin, by our plane-wave PAW DFT code. That relaxed the cell's atoms again at its volume, to 0.003 eV/Å, and found its force constants by perturbation theory, at 500 eV and Γ. They were interpolated to 4×4×4 wavevectors, with the long-ranged forces of the Born charges. A mode's diffusivity sums its couplings to the others by the heat flux, and we gave that sum's delta function a Gaussian's standard deviation of 1.2 meV, which is four spacings of the lower half of the modes. The modes have Bose–Einstein statistics, and the structure is frozen at every temperature. Anharmonicity, the long free paths of sound waves, any electrons' heat and a film's interfaces are left out.", "known_error": "It usually reads low, and it failed its check on films. For about 55 bulk oxide glasses at room temperature, it gave a median 0.8 of the measured value, and 0.65 to 1.1 for eight in ten. About a quarter of those were measured as diffusivities, which we multiplied by our own heat capacities. For 19 oxide and nitride films the median was 0.8 too, but that range was 0.5 to 1.6, and it predicted the changes between one laboratory's films no better than assuming none. In–Zn and In–Ga–Zn oxides read 0.45 to 0.75, and no oxide of Hf or Zr could be checked. Other temperatures are nearly unchecked, and the cold values can be much lower still, as Si₃N₄'s was at 100 K.", "at_300_k_w_per_m_k": 1.13, "along_x_y_and_z_at_300_k_w_per_m_k": [1.1, 1.1, 1.18], "by_temperature_w_per_m_k": {"100 K": 0.511, "150 K": 0.75, "200 K": 0.921, "250 K": 1.04, "300 K": 1.13, "400 K": 1.23, "500 K": 1.29, "600 K": 1.32}}, "dielectric_response": {"method": "Perturbation theory in r²SCAN+rVV10 by our DFT code, on a shifted 2×2×2 mesh, with the ions' part from the harmonic modes at Γ. One soft mode can dominate that part in a cell.", "known_error": "These weren't themselves checked against measurements. In 356 oxide cells both constants were a median 2% above those of a method in VASP, whose static constant erred by about 25% against measured oxides. That one was 1.6 to 1.8 times too high for five of nine films with much La or Zr, and only 0.4 to 0.6 of the four highest measured constants, those of Nb₂O₅, SrTa₂O₆, LaLuO₃ and a bismuth borate.", "electronic_dielectric_constant": 5.22, "static_dielectric_constant": 27.1, "mean_born_charges_e": {"O": -2.61, "Ti": 4.97, "Zr": 5.39}}, "run_times": ["r²SCAN+rVV10 relaxation, perturbation theory with a field and Allen–Feldman sums in our DFT code (99 atoms): 551 s on 16 vCPUs (AMD EPYC)."]}